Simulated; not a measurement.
{"formula": "TlPd2Se3", "space_group": "P-3m1", "property": "elastic stiffness", "method": {"name": "r²SCAN, from the stresses under strains of about 1% with the atoms relaxed, at 0 K", "program": "dft", "known_error": "In our tests of r²SCAN on semiconductors and insulators without moments, the bulk modulus was typically 6% from the measured one (167 crystals), and the shear modulus 4%, mostly too high (57)."}, "notes": ["The constants are the independent ones, in Voigt's notation, with x along a and y in the plane of a and b.", "The first three moduli are a polycrystal's, as Hill's means of Reuss's and Voigt's bounds, and they give the sound speeds and the Debye temperature. The hydrostatic bulk modulus is a single crystal's, in the limit of zero pressure. The minimum conductivity is Cahill's estimate of what vibrations alone would carry in the same solid fully disordered, at high temperature, and isn't the crystal's.", "An elastically stable crystal can still have unstable vibrations.", "The values leave out spin–orbit coupling."], "caution": "Some of these results are doubtful; see the notes after them.", "structure": {"cell": {"a": 7.414, "c": 5.957}, "sites": [["Tl", "2d", "1/3", "2/3", 0.3551], ["Pd", "1a", 0, 0, 0], ["Pd", "3e", 0.5, 0, 0], ["Se", "6i", 0.1694, 0.8306, 0.7853]], "relaxed_in": "r²SCAN", "starting_structure": "a calculated one from the Materials Project"}, "values": {"bulk_modulus_GPa": 30.9, "shear_modulus_GPa": 15.6, "young_modulus_GPa": 40.1, "poisson_ratio": 0.28, "elastically_stable": true, "elastic_constants_GPa": {"C11": 83.6, "C12": 29.7, "C13": 20.1, "C33": 25.7, "C44": 11.8, "C14": 6.4}, "density_g_per_cm3": 7.66, "hydrostatic_bulk_modulus_GPa": 24.9, "bulk_modulus_bounds_GPa": [24.9, 37.0], "shear_modulus_bounds_GPa": [12.9, 18.3], "universal_anisotropy_index": 2.6, "bulk_over_shear_modulus": 1.98, "young_moduli_along_x_y_z_GPa": [59.7, 59.7, 18.6], "linear_compressibilities_along_x_y_z_per_TPa": [2.66, 2.66, 34.7], "longitudinal_sound_speed_km_per_s": 2.6, "transverse_sound_speed_km_per_s": 1.43, "mean_sound_speed_km_per_s": 1.59, "debye_temperature_K": 165, "minimum_lattice_thermal_conductivity_W_per_m_K": 0.37}, "ground_state": {"method": "r²SCAN", "program": "dft", "energy_above_hull_meV_per_atom": 0, "magnetic_order": "none"}, "notes_on_the_results": {"notes": ["The crystal is so anisotropic that its polycrystal's moduli are only a rough guide.", "The remaining notes are on the crystal's structure and ground state.", "Without spin–orbit coupling, a narrow gap in r²SCAN of a compound of Sb, Te, Hg or Tl can be too wide as well as too narrow."]}, "run_times": {"this_property": ["r²SCAN relaxation in a fixed cell for the elastic constants, 4 runs (12 atoms, 972 k-points): from 2.9 min (4 steps) to 3.8 min (5 steps) on 16 vCPUs (AMD EPYC), summing to 13 min."]}}